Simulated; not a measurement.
{"formula": "Ca4Au5Ga3", "space_group": "Cm", "property": "electric field gradients and quadrupole couplings", "method": {"name": "r²SCAN", "program": "dft", "known_error": "These runs use's own PAW data, which differ from the ground state's."}, "notes": ["The gradients are for atoms at rest. Vzz is the tensor's principal value of largest size. A coupling is the size of eQVzz/h, for the isotope's tabulated quadrupole moment Q (Stone, IAEA, INDC(NDS)-0833, 2021). A site's number counts its element's sites in the structure's order.", "Spin–orbit coupling is left out, which can move the gradients at and beside Au. In our tests it moved some heavy elements' by next to nothing, and Bi's in Bi₂Se₃ by over half."], "caution": "Some of these results are doubtful; see the notes after them.", "structure": {"cell": {"a": 10.727, "b": 4.539, "c": 10.683, "beta": 93.69}, "sites": [["Ca", "2a", 0, 0, 0], ["Ca", "2a", 0.1918, 0, 0.2902], ["Ca", "2a", 0.4894, 0, 0.4969], ["Ca", "2a", 0.7017, 0, 0.7919], ["Au", "2a", 0.1902, 0, 0.5815], ["Au", "2a", 0.4149, 0, 0.8], ["Au", "2a", 0.4847, 0, 0.1933], ["Au", "2a", 0.7131, 0, 0.0781], ["Au", "2a", 0.8944, 0, 0.3093], ["Ga", "2a", 0.298, 0, 0.0093], ["Ga", "2a", 0.7891, 0, 0.5185], ["Ga", "2a", 0.9819, 0, 0.6998]], "relaxed_in": "r²SCAN", "starting_structure": "a guess, made by putting other elements into another crystal's structure, and relaxing or resizing it with learned potentials"}, "values": {"sites": {"Ca1": {"Vzz_1e21_V_per_m2": 0.64, "asymmetry": 0.21, "isotope": "43Ca", "quadrupole_coupling_size_MHz": 0.633, "highest_NQR_line_MHz": 0.135}, "Ca2": {"Vzz_1e21_V_per_m2": -0.27, "asymmetry": 0.64, "isotope": "43Ca", "quadrupole_coupling_size_MHz": 0.262, "highest_NQR_line_MHz": 0.054}, "Ca3": {"Vzz_1e21_V_per_m2": 1.06, "asymmetry": 0.13, "isotope": "43Ca", "quadrupole_coupling_size_MHz": 1.05, "highest_NQR_line_MHz": 0.225}, "Ca4": {"Vzz_1e21_V_per_m2": -0.9, "asymmetry": 0.79, "isotope": "43Ca", "quadrupole_coupling_size_MHz": 0.884, "highest_NQR_line_MHz": 0.177}, "Au1": {"Vzz_1e21_V_per_m2": 32.5, "asymmetry": 0.21, "Vzz_axis": "at 89° to its shortest bond (to Ga)", "isotope": "197Au", "quadrupole_coupling_size_MHz": 429, "highest_NQR_line_MHz": 216}, "Au2": {"Vzz_1e21_V_per_m2": 33.0, "asymmetry": 0.22, "Vzz_axis": "at 88° to its shortest bond (to Ga)", "isotope": "197Au", "quadrupole_coupling_size_MHz": 436, "highest_NQR_line_MHz": 220}, "Au3": {"Vzz_1e21_V_per_m2": 9.22, "asymmetry": 0.29, "Vzz_axis": "at 32° to its shortest bond (to Ga)", "isotope": "197Au", "quadrupole_coupling_size_MHz": 122, "highest_NQR_line_MHz": 61.9}, "Au4": {"Vzz_1e21_V_per_m2": 21.1, "asymmetry": 0.86, "Vzz_axis": "at 84° to its shortest bond (to Ga)", "isotope": "197Au", "quadrupole_coupling_size_MHz": 279, "highest_NQR_line_MHz": 156}, "Au5": {"Vzz_1e21_V_per_m2": -18.6, "asymmetry": 0.85, "Vzz_axis": "towards a neighbouring Ga", "isotope": "197Au", "quadrupole_coupling_size_MHz": 246, "highest_NQR_line_MHz": 137}, "Ga1": {"Vzz_1e21_V_per_m2": 5.8, "asymmetry": 0.18, "isotope": "69Ga", "quadrupole_coupling_size_MHz": 24.0, "highest_NQR_line_MHz": 12.1}, "Ga2": {"Vzz_1e21_V_per_m2": 3.0, "asymmetry": 0.18, "isotope": "69Ga", "quadrupole_coupling_size_MHz": 12.4, "highest_NQR_line_MHz": 6.24}, "Ga3": {"Vzz_1e21_V_per_m2": 2.99, "asymmetry": 0.57, "isotope": "69Ga", "quadrupole_coupling_size_MHz": 12.4, "highest_NQR_line_MHz": 6.52}}}, "ground_state": {"method": "r²SCAN", "program": "dft", "energy_above_hull_meV_per_atom": 1, "magnetic_order": "none"}, "notes_on_the_results": {"notes": ["At Au4, a coarser mesh of k-points changes the gradient by 5%.", "By Löwdin's projections in the DFT code, Au1's d orbitals hold 9.62 electrons, and dxy + dx²−y² − (dxz + dyz)/2 − dz² is −0.07, with z along the axis of Vzz; Au2's d orbitals hold 9.62 electrons, and dxy + dx²−y² − (dxz + dyz)/2 − dz² is −0.07, with z along the axis of Vzz; Au4's d orbitals hold 9.65 electrons, and dxy + dx²−y² − (dxz + dyz)/2 − dz² is −0.04, with z along the axis of Vzz. These counts move charge from anions to cations, so they compare only between sites with like neighbours, and to about 0.03 electron. A positive imbalance makes Vzz more positive, but uneven p orbitals, which aren't counted, often outweigh it.", "The gradient at Au1, Au2, Au3, Au4 and Au5 is less sure than the known error says. Those of linear gold(I) were 11 to 38% too small, and those of square-planar gold(III) up to 1.9 mm/s off, most of all where the measured one is near zero.", "At Ca1, Ca2, Ca3, Ca4, Ga1, Ga2 and Ga3, a coarser mesh of k-points may change the gradient by up to a quarter, or by 0.04 × 10²¹ V/m² where it is small.", "Where the asymmetry is near 1, Vzz's sign and axis say little."]}, "run_times": {"this_property": ["r²SCAN single point with electric field gradients (12 atoms, 800 k-points): 30 s on 16 vCPUs (AMD EPYC).", "r²SCAN single point with electric field gradients on a coarser k-mesh as a check (12 atoms, 384 k-points): 3.0 min on 4 vCPUs (Intel Xeon).", "r²SCAN single point (12 atoms, 384 k-points): 24 s on 16 vCPUs (AMD EPYC).", "Together these used 27 vCPU-minutes."]}}